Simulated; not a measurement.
{"formula": "Ti2TaNb2B6", "space_group": "Cmmm", "property": "orbital make-up of the electronic states", "method": {"name": "r²SCAN, with Löwdin's projections of the states", "program": "our DFT code", "known_error": "In our tests on 61 crystals, our DFT code and VASP agreed within 0.05 eV on a centre and 1 point on a share nine times in ten, but another choice of orbitals often changes a share by 10 to 60% of itself, and typically moves a centre by 0.1 eV, or by 0.3 for an early metal's d and 0.7 for a metal's p."}, "notes": ["Our DFT code projects the states on free atoms' orbitals, made orthogonal by Löwdin's method, and our own script averages over energy, so counts and shares are approximate.", "A shell's centre is the mean energy of the middle 80% of its filled states, over all its element's atoms, and its marks are the means around their 10% and 90% points. Its count includes its share of the bonds, so a formally empty shell has one too.", "Energies are from the Fermi level, and states are counted down to −17 eV. A shell may have gaps between its marks, so its centre is a mean and needn't be a level. Weight in a distant band can pull a mark far out, and the centre too.", "Densities of states are of both spins, and are converged to about 5%, except beside narrow peaks and in dips. Those at the Fermi level are averaged over about 0.1 eV, so beside a steep edge they take in its tail.", "The rest of the states lies in shells that aren't named, such as most elements' outer s, or in no orbital, as between the atoms. Most metals' empty p shells aren't projected on, so their neighbours' counts and shares take in part of that weight.", "These states are calculated without spin–orbit coupling, which would split Ta 5d."], "structure": {"cell": {"a": 3.097, "b": 22.581, "c": 3.279}, "sites": [["Ti", "4i", 0, 0.3866, 0], ["Ta", "2a", 0, 0, 0], ["Nb", "4j", 0, 0.1931, 0.5], ["B", "4i", 0, 0.2721, 0], ["B", "4j", 0, 0.0817, 0.5], ["B", "4j", 0, 0.4598, 0.5]], "relaxed_in": "r²SCAN", "starting_structure": "a calculated one from the Open Quantum Materials Database"}, "values": {"filled_shells": {"Ti 3d": {"electrons_per_atom": 2.9, "centre_eV": -2.16, "lower_mark_eV": -5.8, "upper_mark_eV": -0.5}, "Ta 5d": {"electrons_per_atom": 3.9, "centre_eV": -4.21, "lower_mark_eV": -9.6, "upper_mark_eV": -1.2}, "Nb 4d": {"electrons_per_atom": 4.1, "centre_eV": -2.69, "lower_mark_eV": -6.7, "upper_mark_eV": -0.7}, "B 2p": {"electrons_per_atom": 2.5, "centre_eV": -4.54, "lower_mark_eV": -9.1, "upper_mark_eV": -2.0}}, "states_at_the_fermi_level_per_eV_per_atom": 0.19, "mean_states_per_eV_per_atom_in_ranges_from_the_fermi_level": {"−1.5 to 0 eV": 0.41, "−0.3 to 0 eV": 0.24, "0 to 0.3 eV": 0.16, "0 to 1.5 eV": 0.27}, "shares_at_the_fermi_level_percent": {"Ti 3d": 38, "Nb 4d": 37, "B 2p": 12, "Ta 5d": 10, "the rest": 3}, "states_at_the_fermi_level_per_eV_per_atom_of_its_element": {"Ti 3d": 0.4, "Ta 5d": 0.22, "Nb 4d": 0.39, "B 2p": 0.041}}, "ground_state": {"method": "r²SCAN", "program": "our DFT code", "energy_above_hull_meV_per_atom": 26, "magnetic_order": "none"}, "notes_on_the_results": {"notes": ["Within 1.5 eV of the Fermi level the density of states, per eV and atom and averaged over about 0.1 eV, is highest (0.71) at −1.00 eV. It stays above half of that from −1.53 to −0.63 eV, which reaches beyond those 1.5 eV. Within 1.5 eV of the Fermi level it is lowest (0.15) at +0.25 eV."]}, "run_times": {"this_property": ["Our DFT code, r²SCAN single point with density of states (11 atoms, 1,584 k-points, 8,820-point k-mesh for the density of states): 59 s on 16 vCPUs (AMD EPYC)."]}}